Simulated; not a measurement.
{"formula": "Sb(SO4)(OH)·H2O", "space_group": "P2_1/c", "property": "Bader charges", "method": {"name": "r²SCAN+rVV10, with Bader's analysis of the density", "program": "our DFT code", "known_error": "In our tests on over 100 crystals, our DFT code's and VASP's mean charges of an element differed by 0.01 e in the median, and by about 0.3 e at most, in perchlorates, where our DFT code's match a calculation with all the electrons."}, "notes": ["Sites are numbered by element in the order of the structure's list, and are given only where an element's atoms differ by 0.05 e or more.", "A Bader charge is not an oxidation state: in a salt it's usually smaller, and in an alloy it also counts how the atoms share the space.", "Our own script averages the atoms' charges, and gives any maximum of the density on a bond between two like atoms of a non-metal or metalloid to those atoms.", "The values leave out spin–orbit coupling.", "The remaining notes are on the crystal's structure and ground state.", "In a crystal of molecules, the gap in r²SCAN+rVV10 was typically 35 to 45% narrower than by G₀W₀ in our tests."], "values": {"mean_charges_e": {"Sb": 2.15, "H": 0.65, "S": 4.05, "O": -1.36}, "charges_of_unlike_sites_e": {"O1": -1.28, "O2": -1.26, "O3": -1.42, "O4": -1.37, "O5": -1.42, "O6": -1.41}, "mean_basin_volumes_Å3": {"Sb": 16.8, "H": 1.6, "S": 3.5, "O": 15.2}}, "structure": {"cell": {"a": 6.023, "b": 13.076, "c": 6.737, "beta": 118.91}, "sites": [["Sb", "4e", 0.0571, 0.1146, 0.4001], ["H", "4e", 0.2188, 0.5763, 0.8681], ["H", "4e", 0.2493, 0.1364, 0.0685], ["H", "4e", 0.3066, 0.025, 0.172], ["S", "4e", 0.406, 0.6605, 0.5766], ["O", "4e", 0.1115, 0.5405, 0.9188], ["O", "4e", 0.1985, 0.085, 0.1453], ["O", "4e", 0.2219, 0.7427, 0.5207], ["O", "4e", 0.2991, 0.5853, 0.376], ["O", "4e", 0.3465, 0.1949, 0.8885], ["O", "4e", 0.4405, 0.5997, 0.7763]], "relaxed_in": "r²SCAN+rVV10", "starting_structure": "a calculated one from the Materials Project"}, "ground_state": {"method": "r²SCAN+rVV10", "program": "our DFT code", "energy_above_hull_meV_per_atom": 0, "magnetic_order": "none"}, "run_times": {"this_property": ["Our DFT code, r²SCAN+rVV10 single point with Bader charges (44 atoms, 108 k-points): 59 s on 16 vCPUs (Intel Xeon)."]}}